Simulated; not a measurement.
{"formula": "Ta2Nb", "space_group": "P-3m1", "property": "relaxed structure and formation energy", "method": {"name": "r²SCAN", "program": "dft", "known_error": "On alloys and other crystals with few anions or none in our tests, it missed measured formation enthalpies by 0.05 eV per atom and volumes by 1.5% on average. Its competing phases and elements may have used any of our builds. Put on one zero, their energies agreed within 0.13 meV per atom in nine of ten, but about one magnetic run in fifty ended in another state."}, "notes": ["A learned potential took the relaxation's first steps, and DFT finished it. No distortion of lower symmetry was looked for, except any that an order of spins or orbitals brings, so the crystal may be unstable against one.", "The values with spin–orbit coupling rest on a further run, with no atom moved. All the others leave it out.", "The hull is built from a list of measured and predicted phases of these elements, in the same method. Most of those were relaxed by a learned potential and then loosely by DFT, which in a few left the potential's cell as it was.", "In our tests the cohesive energies of 22 transition metals missed by 0.4 eV per atom on average, and a compound carries its elements' errors in proportion.", "The states at the Fermi level are averaged over about 0.1 eV.", "The formation energy is relative to bcc Ta and bcc Nb.", "Our list of phases has no other structure of this formula, so none was compared."], "values": {"formation_energy_eV_per_atom": -0.007, "energy_above_hull_meV_per_atom": 0, "cohesive_energy_eV_per_atom": 7.46, "band_gap_eV": 0.0, "states_at_fermi_level_per_eV_per_atom": 1.19, "unenhanced_sommerfeld_coefficient_mJ_per_K2_per_mol_of_atoms": 2.81, "density_g_per_cm3": 13.95, "volume_Å3_per_atom": 18.04, "magnetic_order": "none", "formation_energy_with_spin_orbit_eV_per_atom": -0.01, "band_gap_with_spin_orbit_eV": 0.0, "states_at_fermi_level_with_spin_orbit_per_eV_per_atom": 1.2, "dimensions_of_bonding": 3, "is_polar": false, "nearest_neighbours_Å": {"Ta–Nb": 2.84}, "neighbours": {"Ta": "6 Nb (3 at 2.84 and 3 at 3.34 Å) and 8 Ta (2 at 2.87, 3 at 2.91 and 3 at 3.23 Å)", "Nb": "12 Ta (6 at 2.84 and 6 at 3.34 Å) and 2 Nb at 2.87 Å"}, "lowest_mixture_of_other_formulas": [{"formula": "Ta2Nb3", "space_group": "C2/m", "share_of_atoms": 0.556, "formation_energy_eV_per_atom": -0.005, "structure_is_by_analogy": true}, {"formula": "Ta", "space_group": "P-42_1m", "share_of_atoms": 0.444, "formation_energy_eV_per_atom": -0.01, "lies_below_the_elements_reference": true, "structure_is_from": "the Materials Project"}], "energy_above_that_mixture_meV_per_atom": 0}, "structure": {"cell": {"a": 4.67, "c": 2.866}, "sites": [["Ta", "2d", "1/3", "2/3", 0.3097], ["Nb", "1a", 0, 0, 0]], "relaxed_in": "r²SCAN", "before_relaxation": {"source": "a calculated one from the Open Quantum Materials Database", "space_group": "P-3m1", "cell": {"a": 4.686, "c": 2.872}, "sites": [["Ta", "2d", "1/3", "2/3", 0.3106], ["Nb", "1a", 0, 0, 0]]}}, "notes_on_the_results": {"notes": ["The relaxed crystal is itself among the listed phases, one from OQMD.", "No lower state came from starting with parallel or opposed spins."]}, "run_times": {"relaxation_and_ground_state": ["The learned potential PET-MAD, first guess at the structure, which DFT may not use (3 atoms): 11 s on 4 vCPUs (AMD EPYC).", "r²SCAN single point, 14 runs: from 4 s (3 atoms, 200 k-points, spin-polarised) to 21 s (6 atoms, 288 k-points, spin-polarised, light settings) on 4 vCPUs, summing to 1.9 min.", "r²SCAN single point (6 atoms, 288 k-points, spin-polarised, light settings): 3 s on one H100 GPU.", "r²SCAN relaxation (3 atoms, 832 k-points, 6 steps): 5 s on 4 vCPUs (Intel Xeon 6975P-C).", "r²SCAN relaxation (3 atoms, 4,508 k-points, 6 steps): 13 s on 16 vCPUs (AMD EPYC).", "r²SCAN single point with band energies (3 atoms, 1,050 k-points, bands at 449 k-points): 9 s on 4 vCPUs (Intel Xeon 6975P-C).", "r²SCAN single point with density of states (3 atoms, 2,304 k-points): 9 s on 4 vCPUs (AMD EPYC 9R45).", "r²SCAN+SOC single point with density of states (3 atoms, 2,304 k-points): 15 s on 16 vCPUs (AMD EPYC).", "Together these used 17 vCPU-minutes and 3 s of an H100."]}}